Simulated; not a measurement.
{"formula": "BaTi4Se8", "space_group": "R-3m", "property": "magnetic ground state among collinear orders", "method": {"name": "r²SCAN+rVV10", "program": "dft", "known_error": "On metals with no moment on V to Ni or in an f shell in our tests, it told rightly whether a magnet has a net moment or is an antiferromagnet in 4 of 7, gave moments to 7 of 18 that have no magnetic order, and made weak magnets' moments several times too large. Its competing phases and elements may have used any of our builds. Put on one zero, their energies agreed within 0.13 meV per atom in nine of ten, but about one magnetic run in fifty ended in another state."}, "notes": ["The moments are spins alone, and a site's is that within a sphere whose radius is about 0.4 of its atom's shortest bond.", "A label such as Ti1 counts that element's sites, in the structure's order.", "The polarisation is averaged over about 0.1 eV.", "Without a U, r²SCAN+rVV10 can turn an insulating sulfide or selenide with moments into a metal, as r²SCAN did GaV₄S₈ in our tests, though most such metals had no gap in HSE06 either."], "caution": "Some of these results are doubtful; see the notes after them.", "values": {"magnetic_order": "ferromagnetic", "kind_of_order_is_decided_in_this_method": false, "net_moment_μB_per_formula_unit": 1.92, "magnetisation_T": 0.064, "site_moments_μB": {"Ti1": 0.49, "Ti2": 0.4, "Se1": -0.04}, "spin_polarisation_at_fermi_level_percent": 80, "list_of_orders": [{"order": "parallel spins", "energy_meV_per_magnetic_atom": 0}, {"order": "spins opposed in none of the Ti1–Ti2 pairs at 6.25 Å and all at 8.07 Å", "energy_meV_per_magnetic_atom": 0.3}, {"order": "another order (0.4 μB on only 1/4 of the Ti)", "energy_meV_per_magnetic_atom": 2.0}, {"order": "parallel spins (0.4 μB on only 1/4 of the Ti)", "energy_meV_per_magnetic_atom": 2.1}]}, "structure": {"cell": {"a": 7.211, "c": 23.406}, "sites": [["Ba", "3a", 0, 0, 0], ["Ti", "3b", 0, 0, 0.5], ["Ti", "9d", 0.5, 0, 0.5], ["Se", "6c", 0, 0, 0.2311], ["Se", "18h", 0.1641, 0.8359, 0.5646]], "relaxed_in": "r²SCAN+rVV10", "starting_structure": "a calculated one from the Alexandria database"}, "ground_state": {"method": "r²SCAN+rVV10", "program": "dft", "energy_above_hull_meV_per_atom": 22}, "notes_on_the_results": {"notes": ["By their coarse meshes of k-points, the list's energies can be several meV off.", "The magnetic order is undecided, since the lowest states are too close to rank with confidence. One of them has opposed spins and no net moment, and the values are for another. DFT often gives a metal weak moments that the real one lacks, so this one's may not be real.", "No state is clearly lower than this one, of those found from nine collinear starts. The list's distances and energies, per Ti, are from rougher runs with fewer k-points, on the structure relaxed from parallel spins. With the full k-points, and relaxed only where that promised a gain, the best other state lies 0.2 meV per Ti lower. That is so slight that parallel spins are shown by convention. The list leaves out further states, from +5.2 up.", "It isn't a half-metal: the minority spin has a gap of 0.35 eV, but the Fermi level lies 0.08 eV above it."]}}